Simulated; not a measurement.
{"formula": "CsHBrCl", "space_group": "Ima2", "property": "lattice thermal conductivity", "of": {"temperature_K": 600}, "method": {"name": "the phonons' Boltzmann equation with three-phonon, four-phonon and isotope scattering, and wave-like tunnelling between branches, on forces from r²SCAN+rVV10", "program": "The DFT code, phono3py 4.13 and FourPhonon 1.3, with our own scripts for the force constants", "known_error": "In our tests near 300 K, some in PBEsol, crystals that were too anharmonic for this method or had imaginary modes came out at 0.3 to 4 times the measured value."}, "notes": ["Br and Cl are ordered here on sites with like surroundings, over which a real sample may mix them at random. The conductivity is the ordered model's. Scattering by disorder is left out, so the disordered alloy's may be several times lower, above all where it mixes unlike masses.", "Wavevectors q are in the reciprocal axes of the conventional cell.", "The remaining notes are on the crystal's structure and ground state.", "The gap of a halide in r²SCAN+rVV10 is typically 25 to 35% too narrow, by our tests."], "caution": "Some of these results are doubtful; see the notes after them.", "values": {"conductivity_W_per_m_K": null}, "structure": {"cell": {"a": 8.937, "b": 7.47, "c": 7.516}, "sites": [["Cs", "4a", 0, 0, 0], ["H", "4b", 0.25, 0.0257, 0.4707], ["Br", "4b", 0.25, 0.646, 0.1475], ["Cl", "4b", 0.25, 0.1638, 0.3364]], "relaxed_in": "r²SCAN+rVV10", "starting_structure": "a calculated one, made by putting other elements into a structure from the Materials Project or the Crystallography Open Database and relaxing it with the learned potential PET-OMat"}, "ground_state": {"method": "r²SCAN+rVV10", "program": "dft", "energy_above_hull_meV_per_atom": 3, "magnetic_order": "none"}, "notes_on_the_results": {"notes": ["The conductivity isn't settled, since in displacements as large as thermal motion's at 600 K the cubic forces are 48.0% of the harmonic ones, and we trust force constants of the lattice at rest only up to 30%. The fitted force constants give no imaginary phonon.", "Its phonons' widths are on average 49.0% of their frequencies, counting none as over 100%, where we trust this perturbation theory only up to 8%. Without four-phonon scattering, whose calculated rates are unsure once they are so high, the mean width would be 16.1%. The solution itself came to 0.46 W/(m K), as a mean over directions. That and the figures below may be far off, and count as no values. In our tests, crystals that were too anharmonic mostly came out at 0.4 to 0.9 times their measured conductivities, but CuI at 4 times. The force constants were fitted to the forces in 178 randomly displaced supercells, with Born charges found by perturbation theory with r²SCAN.", "By direction, the solution came to 0.20 W/(m K) along a, 0.59 along b and 0.60 along c.", "The heat capacity is 1.21 MJ/(m³ K). In displacements as large as classical thermal motion's, the cubic forces are 48% of the harmonic ones. The strongest bonds set that figure, which says little of a loosely held atom. Over all the modes, most of which carry little heat, the phonons' widths are on average 49.0% of their frequencies, and would be 16.1% without four-phonon scattering. Four-phonon collisions make 53% of the scattering of those that carry the heat.", "Half of the heat is carried by phonons below 28 cm⁻¹, and nine tenths below 53, in a spectrum that reaches 1499 and whose widest gap runs from 712 to 1281. Half is carried by free paths of over 0.99 nm, in modes that hold 2.6% of the heat capacity. Half is carried by phonons that are faster than 1.1 km/s, and half by those that live longer than 0.89 ps. These medians follow whichever modes still carry the heat, so more scattering can raise them. Those figures are of the mean over directions. In the worst one, half of the heat is carried by modes that hold 2.0% of the heat capacity, and the carriers' velocities have a median component that way of 0.79 km/s, and their lifetimes a median of 0.84 ps. In the best, those are 1.3%, 0.80 km/s and 0.91 ps.", "By frequency, in steps of 10 cm⁻¹ from zero, the shares of the heat are 13, 21, 20, 22, 12, 5 and 3%, with 4% above 70. By branch, counted from the lowest at each wavevector, the first 6 carry 23, 21, 18, 8, 15 and 4%, and the other 18 together 11%.", "These are the 8 modes with the largest shares of the heat on this mesh of 1,458 wavevectors, each with its number of equivalent wavevectors, its frequency, speed and lifetime, and their joint share: branch 3 at q = (0, 1/9, 1/9), ×4, 19 cm⁻¹, 2.7 km/s, 3.4 ps, 2.3%; branch 3 at q = (0, 1/9, 0), ×2, 12 cm⁻¹, 2.5 km/s, 5.3 ps, 1.8%; branch 1 at q = (1/9, 0, 1/9), ×4, 7 cm⁻¹, 1.1 km/s, 14 ps, 1.5%; branch 1 at q = (1/9, 1/9, 0), ×4, 7 cm⁻¹, 1.1 km/s, 13 ps, 1.4%; branch 1 at q = (1/9, 1/9, 1/9), ×8, 9 cm⁻¹, 1.1 km/s, 6.7 ps, 1.4%; branch 3 at q = (1/9, 0, 0), ×2, 9 cm⁻¹, 2.2 km/s, 5.8 ps, 1.3%; branch 3 at q = (0, 0, 1/9), ×2, 12 cm⁻¹, 2.4 km/s, 3.7 ps, 1.2%; branch 1 at q = (0, 1/9, 1/9), ×4, 7 cm⁻¹, 0.98 km/s, 14 ps, 1.2%. The modes nearest Γ also stand for the longer waves that the mesh misses, so their shares, and those of the lowest frequencies, depend on the mesh. The four-phonon rates are sampled at random, so the lifetime and share of a mode that is scattered mostly that way can be far off.", "It would be 27% higher without four-phonon scattering, the same with one isotope of each element, and the same by relaxation times, which treat every collision as resisting the flow. Tunnelling between modes gives 82% of it, or 0.38 W/(m K), which is left out of the shares of the heat above. In grains of 100 nm, whose walls scatter every phonon, it is 0.46 W/(m K), or 100% as much. That includes 0.38 W/(m K) of tunnelling, which was calculated again with the walls' scattering added to the modes' widths. Of the heat in those grains, tunnelling aside, half is carried below 29 cm⁻¹ and nine tenths below 53, and the lowest three branches carry 62%. With tunnelling, the conductivity within such a grain is 0.20 W/(m K) along a, 0.59 along b and 0.59 along c. Tunnelling isn't calculated again for the mean values without four-phonon scattering and with one isotope of each element, but is held at 0.38 W/(m K).", "By the fitted force constants, the lowest optical mode at Γ is 23 cm⁻¹, with 60% of its kinetic energy on Cs, 22% on Br and 18% on Cl; and the lowest mode of the waves that double the cell, at q = (0, 1/2, 1/2), is 21 cm⁻¹, with 72% of its kinetic energy on Cs and 20% on Br. Under 40 cm⁻¹ the fit can be off by tens of cm⁻¹, and can hide a weak instability. A mode can be low because its atoms are heavy, so these shares needn't show which atom is held most loosely.", "At 600 K its phonons are strongly damped. Heat then also shifts their frequencies, which is left out, and can change the value by a third or more. The widths and the four-phonon share may be too high, and the conductivity too low, since the crystal has stiff bonds, with phonons up to 1499 cm⁻¹, and where such bonds swing, as in a molecular ion, this method can overstate four-phonon scattering. Hydrogen's zero-point motion is large, and its effect on the force constants is left out. In our test, r²SCAN gave LiH 1.5 times its measured conductivity, and NaH 3 times a pressed pellet's.", "A separate calculation of its harmonic spectrum, by frozen waves, found no imaginary mode at its own wavevectors."]}, "run_times": {"this_property": ["Drawing of randomly displaced supercells: 2 s on 4 vCPUs (AMD EPYC).", "r²SCAN+rVV10 single point, 70 runs: from 5 s to 14 s (both of those: 40 atoms, 4 k-points) on 16 vCPUs, summing to 8.9 min.", "r²SCAN+rVV10 single point, 112 runs: from 8 s (24 atoms, 4 k-points) to 23 s (32 atoms, 4 k-points) on 4 vCPUs (Intel Xeon), summing to 26 min.", "r²SCAN DFPT permittivity and Born charges with their ground state (8 atoms, 45 k-points, further k-points of its own for the field's response): 9 s on 16 vCPUs (Intel Xeon).", "phono3py and FourPhonon, phonon Boltzmann transport with three-phonon scattering and randomly sampled four-phonon processes, after a fit of force constants to given forces (8 atoms, 1,458 three-phonon q-points): 4.5 min on 16 vCPUs (Intel Xeon).", "Together these used 5.3 vCPU-hours."]}}